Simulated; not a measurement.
{"formula": "Mo3ReBe8", "space_group": "P3m1", "property": "optical response and colour of a metal", "method": {"name": "r²SCAN", "program": "dft", "known_error": "In our tests on 21 metals, its reflectance near 633 nm missed the measured one by 4 percentage points in the median, but by 19 to 28 in copper, TiN and AuAl₂, and in an earlier test by 38 in VN."}, "notes": ["The spectrum is that of independent particles, without local fields or spin–orbit coupling. The free electrons' damping isn't calculated, but taken as 0.1 eV. The transitions between bands are smeared by 0.1 eV, and their lifetimes, which would smooth peaks and dips, are left out.", "A reflectance is a flat surface's at normal incidence, and the colour is that of its mirror reflection in daylight. They and ε are means over polarisations. The film is free-standing and has that mean ε, and the sunlight is AM1.5G. The sphere is far smaller than the wavelength, and a value for a range is a mean over photon energy.", "The lowest plasmon is taken as the first energy at which ε₁ rises through zero with an ε₂ under 2, or under 5 if that zero is sharp. The strongest peak of energy loss can lie far higher. Over 8 eV ε₁ often grazes zero, so the plasmon can be many eV wide, and another zero could have counted. Its energy hasn't been tested against measurement."], "structure": {"cell": {"a": 4.408, "c": 7.259}, "sites": [["Mo", "1a", 0, 0, 0], ["Mo", "1a", 0, 0, 0.3763], ["Mo", "1b", "1/3", "2/3", 0.5032], ["Re", "1b", "1/3", "2/3", 0.8769], ["Be", "1c", "2/3", "1/3", 0.4401], ["Be", "1c", "2/3", "1/3", 0.9389], ["Be", "3d", 0.4969, 0.5031, 0.1877], ["Be", "3d", 0.8362, 0.1638, 0.6914]], "relaxed_in": "r²SCAN", "starting_structure": "a guess, made by putting other elements into another crystal's structure, and relaxing or resizing it with learned potentials"}, "values": {"unscreened_plasma_energy_of_free_electrons_eV": 4.04, "least_unscreened_plasma_energy_over_polarisations_eV": 3.8, "polarisation_of_plasmon_and_onset": "along c", "lowest_plasmon_eV": 8.29, "interband_onset_eV": null, "reflectance_percent": {"450 nm": 57, "550 nm": 58, "633 nm": 59, "650 nm": 58}, "permittivity_at_633_nm": {"ε1": 4.6, "ε2": 32}, "interband_ε2": {"0.5 eV": 69, "0.75 eV": 36, "1 eV": 33, "1.25 eV": 42, "1.5 eV": 30, "2 eV": 32, "3 eV": 21, "5 eV": 9.7}, "colour_CIELAB": {"L*": 81, "a*": 1, "b*": 1, "C*": 1}, "sunlight_absorbed_by_an_opaque_piece_percent": 40, "daylight_through_a_10_nm_film_percent": 15, "width_of_hyperbolic_range_eV": 0.0, "absorption_of_a_small_sphere_in_water_um2_per_um3": {"400 to 700 nm": 10, "700 to 1350 nm": 3.9}, "mean_interband_ε2_from_800_to_2500_nm": 39}, "ground_state": {"method": "r²SCAN", "program": "dft", "energy_above_hull_meV_per_atom": 0, "magnetic_order": "none"}, "notes_on_the_results": {"notes": ["The free electrons' plasma energy is 4.04 eV (3.8 across c and 4.5 along c). The plasmon is given for light polarised along c, where the crystal conducts best. That polarisation's ε₁ first rises through zero at 0.95 eV, but with an ε₂ of 32 that is too damped to count as a plasmon. The lowest zero that is sharp, or has little loss, is the plasmon at 8.29 eV.", "Up to 8 eV, the mean ε₂ of the transitions between bands has a local peak of 42 at 1.2 eV. For light polarised along c, the ε₂ of the transitions between bands is already over 1 at 0.3 eV, the lowest energy that is looked at, so no onset is given. A clear window, in which it stays under 1 just above the plasmon, is looked for only where the plasmon lies under 5 eV.", "At 633 nm, depending on the polarisation, it reflects 60% across c and 58% along c, a contrast of 2 points.", "The absorption of a small sphere of it in water has no strong, clear peak between 0.5 and 5 eV, but rises to 52 μm² per μm³ by 5 eV. The sphere's plasmon needs ε₁ near −3.5 and a small ε₂.", "From 1.27 eV to 1.85 eV, ε₁ is negative for one polarisation and positive for another, and that is the widest of several such stretches. But to count as hyperbolic it has to be larger in size than ε₂ in both, and no such range is 0.05 eV wide. Within that stretch it comes nearest at 1.54 eV, where ε is 6.6 + 30i across c and −6.0 + 27i along c."]}, "run_times": {"this_property": ["r²SCAN single point with independent-particle optics (12 atoms, 576 k-points, 100 bands, k·p interpolation between the k-points): 49 s on 4 vCPUs (AMD EPYC)."]}}